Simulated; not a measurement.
{"material": "amorphous Lu₂Si₂O₇ on GaN", "family": "amorphous insulators on GaN and silicon carbide", "design": {"channel": "GaN", "host": "Si", "guest": "Lu", "share": 0.5, "nitrogen": 0}, "what": "one periodic stack of amorphous Lu₂Si₂O₇ and GaN(0001), with two interfaces", "formula": "Ga120Lu20H18N120O79Si20", "method": "Quenched from the melt with the learned potential PET-MAD, and partly relaxed in r²SCAN with the channel's inner planes held. The barriers use this stack's line-up, HSE06 edges for the channel, and dielectric-dependent PBE0 edges for the vibrating glass. The channel is two mirrored halves, whose backs are capped with hydrogen and face each other across a gap.", "check_against_measurements": {"summary": "Barriers for holes were compared with 18 photoemission values from three groups, mostly of simple oxides on GaN. A change of insulator within one group's values was 0.63 eV off, against 1.03 eV for predicting no change, but among the metal oxides alone it was hardly better than predicting no change. Barriers for electrons failed the same check (1.6 eV off, no better than no change), and oxynitrides, the interface's own dipole and the other properties are unchecked.", "properties": {"barrier for holes": {"bar": "missed, with an error in a change of 0.63 eV, where 0.5 was allowed and predicting no change gives 1.03", "least_change_taken_as_resolved": "0.65 eV"}}, "failed": {"barrier for electrons": "an error in a change of 1.63 eV, against a bar of 0.50 and 1.60 for predicting no change"}}, "known_limit": "Against 12 measured cases on GaN and SiC, ten of this method's conduction edges were within about 0.8 eV, as often high as low. MgO's was about 3 eV too low, and that of an oxide of Al and Ti 1.5 eV too high. So a change in the barrier for electrons between insulators was no better than predicting none.", "caveats": ["By our own rule, a cell is partly crystallised if its cations' strongest Bragg peak is over half a perfect crystal's. Glassy ones have 0.15 to 0.4 of it, and some lie between.", "The hybrid's gaps of these glasses can miss those of real films by about 2 eV either way. Silica's is 9.9 eV against a measured 8.9 (Afanas'ev and Stesmans, 2000), and MgO's barriers on GaN are 2.3 eV for holes and 0.1 for electrons, against a measured 1.2 and 2.8 (Supardan and colleagues, 2019)."], "against_photoemission": "This very pair wasn't compared. In the check's SiO₂ on GaN, the barrier for holes is within 0.1 eV of the median of 2 series of measurements (whose values span 1.2 eV). This design may miss by another amount.", "quench_ps": 13.8, "partly_crystallised": false, "strongest_bragg_peak_of_the_cations": 0.25, "barriers_ev": {"electrons": 2.884, "holes": 1.38}, "r2scan_gap_at_one_k_point_ev": 2.231, "largest_force_left_ev_angstrom": 0.079, "structure_from_learned_potential": {"lattice_angstrom": [[9.567, 5.524, 0.0], [-9.567, 5.524, 0.0], [0.0, 0.0, 45.171]], "sites_fractional": [["Ga", 0.9952, 0.5001, 0.6201], ["Ga", 0.1634, 0.8364, 0.6217], ["Ga", 0.9981, 0.0038, 0.6221], ["Ga", 0.1596, 0.3325, 0.6227], ["Ga", 0.3371, 0.6783, 0.6205], ["Ga", 0.3298, 0.1674, 0.6183], ["Ga", 0.4989, 0.5005, 0.6201], ["Ga", 0.6712, 0.838, 0.6211], ["Ga", 0.491, 0.003, 0.6193], ["Ga", 0.6649, 0.3347, 0.6189], ["Ga", 0.8366, 0.6676, 0.6217], ["Ga", 0.8263, 0.1651, 0.6197], ["N", 0.1656, 0.6684, 0.6079], ["N", 0.3253, 0.9988, 0.6047], ["N", 0.1631, 0.1715, 0.6065], ["N", 0.3301, 0.5045, 0.6086], ["N", 0.5047, 0.8395, 0.607], ["N", 0.499, 0.3358, 0.6057], ["N", 0.6682, 0.6694, 0.6082], ["N", 0.8323, 0.0026, 0.6064], ["N", 0.6611, 0.1663, 0.6063], ["N", 0.8312, 0.5018, 0.6056], ["N", 0.9965, 0.8352, 0.6071], ["N", 0.9941, 0.3324, 0.6072], ["Ga", 0.1666, 0.6673, 0.5639], ["Ga", 0.3317, 0.9994, 0.5626], ["Ga", 0.1655, 0.1672, 0.5637], ["Ga", 0.3323, 0.5001, 0.5643], ["Ga", 0.5012, 0.8342, 0.5635], ["Ga", 0.4999, 0.3336, 0.5629], ["Ga", 0.6676, 0.6673, 0.5641], ["Ga", 0.8338, 0.0002, 0.5635], ["Ga", 0.6661, 0.1665, 0.5631], ["Ga", 0.8332, 0.5007, 0.563], ["Ga", 0.9997, 0.8338, 0.564], ["Ga", 0.9997, 0.3332, 0.5637], ["N", 0.0, 0.5, 0.5495], ["N", 0.1667, 0.8333, 0.5495], ["N", 0.0, 0.0, 0.5495], ["N", 0.1667, 0.3333, 0.5495], ["N", 0.3333, 0.6667, 0.5495], ["N", 0.3333, 0.1667, 0.5495], ["N", 0.5, 0.5, 0.5495], ["N", 0.6667, 0.8333, 0.5495], ["N", 0.5, 0.0, 0.5495], ["N", 0.6667, 0.3333, 0.5495], ["N", 0.8333, 0.6667, 0.5495], ["N", 0.8333, 0.1667, 0.5495], ["Ga", 0.0, 0.5, 0.5061], ["Ga", 0.1667, 0.8333, 0.5061], ["Ga", 0.0, 0.0, 0.5061], ["Ga", 0.1667, 0.3333, 0.5061], ["Ga", 0.3333, 0.6667, 0.5061], ["Ga", 0.3333, 0.1667, 0.5061], ["Ga", 0.5, 0.5, 0.5061], ["Ga", 0.6667, 0.8333, 0.5061], ["Ga", 0.5, 0.0, 0.5061], ["Ga", 0.6667, 0.3333, 0.5061], ["Ga", 0.8333, 0.6667, 0.5061], ["Ga", 0.8333, 0.1667, 0.5061], ["N", 0.1667, 0.6667, 0.492], ["N", 0.3333, 1.0, 0.492], ["N", 0.1667, 0.1667, 0.492], ["N", 0.3333, 0.5, 0.492], ["N", 0.5, 0.8333, 0.492], ["N", 0.5, 0.3333, 0.492], ["N", 0.6667, 0.6667, 0.492], ["N", 0.8333, 1.0, 0.492], ["N", 0.6667, 0.1667, 0.492], ["N", 0.8333, 0.5, 0.492], ["N", 0.0, 0.8333, 0.492], ["N", 1.0, 0.3333, 0.492], ["Ga", 0.1667, 0.6667, 0.4487], ["Ga", 0.3333, 1.0, 0.4487], ["Ga", 0.1667, 0.1667, 0.4487], ["Ga", 0.3333, 0.5, 0.4487], ["Ga", 0.5, 0.8333, 0.4487], ["Ga", 0.5, 0.3333, 0.4487], ["Ga", 0.6667, 0.6667, 0.4487], ["Ga", 0.8333, 1.0, 0.4487], ["Ga", 0.6667, 0.1667, 0.4487], ["Ga", 0.8333, 0.5, 0.4487], ["Ga", 0.0, 0.8333, 0.4487], ["Ga", 1.0, 0.3333, 0.4487], ["N", 0.0, 0.5, 0.4345], ["N", 0.1667, 0.8333, 0.4345], ["N", 0.0, 0.0, 0.4345], ["N", 0.1667, 0.3333, 0.4345], ["N", 0.3333, 0.6667, 0.4345], ["N", 0.3333, 0.1667, 0.4345], ["N", 0.5, 0.5, 0.4345], ["N", 0.6667, 0.8333, 0.4345], ["N", 0.5, 0.0, 0.4345], ["N", 0.6667, 0.3333, 0.4345], ["N", 0.8333, 0.6667, 0.4345], ["N", 0.8333, 0.1667, 0.4345], ["Ga", 0.0, 0.5, 0.3912], ["Ga", 0.1667, 0.8333, 0.3912], ["Ga", 0.0, 0.0, 0.3912], ["Ga", 0.1667, 0.3333, 0.3912], ["Ga", 0.3333, 0.6667, 0.3912], ["Ga", 0.3333, 0.1667, 0.3912], ["Ga", 0.5, 0.5, 0.3912], ["Ga", 0.6667, 0.8333, 0.3912], ["Ga", 0.5, 0.0, 0.3912], ["Ga", 0.6667, 0.3333, 0.3912], ["Ga", 0.8333, 0.6667, 0.3912], ["Ga", 0.8333, 0.1667, 0.3912], ["N", 0.1667, 0.6667, 0.377], ["N", 0.3333, 1.0, 0.377], ["N", 0.1667, 0.1667, 0.377], ["N", 0.3333, 0.5, 0.377], ["N", 0.5, 0.8333, 0.377], ["N", 0.5, 0.3333, 0.377], ["N", 0.6667, 0.6667, 0.377], ["N", 0.8333, 1.0, 0.377], ["N", 0.6667, 0.1667, 0.377], ["N", 0.8333, 0.5, 0.377], ["N", 0.0, 0.8333, 0.377], ["N", 1.0, 0.3333, 0.377], ["H", 0.3333, 1.0, 0.3544], ["H", 0.1667, 0.1667, 0.3544], ["H", 0.3333, 0.5, 0.3544], ["H", 0.5, 0.8333, 0.3544], ["H", 0.6667, 0.6667, 0.3544], ["H", 0.6667, 0.1667, 0.3544], ["H", 0.8333, 0.5, 0.3544], ["H", 0.0, 0.8333, 0.3544], ["H", 1.0, 0.3333, 0.3544], ["Ga", 0.0007, 0.4943, 0.9963], ["Ga", 0.1675, 0.8377, 0.0036], ["Ga", 0.9987, 0.0025, 0.0022], ["Ga", 0.1639, 0.3308, 0.0007], ["Ga", 0.3342, 0.6718, 0.0009], ["Ga", 0.3325, 0.1701, 0.001], ["Ga", 0.4969, 0.5069, 0.9967], ["Ga", 0.6681, 0.8394, 0.0007], ["Ga", 0.4944, 0.0007, 0.0051], ["Ga", 0.666, 0.3384, 0.0002], ["Ga", 0.8392, 0.6707, 0.9982], ["Ga", 0.8257, 0.1672, 0.0005], ["N", 0.1624, 0.6643, 0.0129], ["N", 0.3302, 0.0033, 0.0172], ["N", 0.1637, 0.1667, 0.0154], ["N", 0.3312, 0.5012, 0.0136], ["N", 0.5018, 0.8368, 0.0161], ["N", 0.503, 0.3441, 0.0132], ["N", 0.6699, 0.6695, 0.0119], ["N", 0.832, 0.005, 0.0143], ["N", 0.6649, 0.1723, 0.0156], ["N", 0.8376, 0.5032, 0.0117], ["N", 0.9967, 0.8337, 0.0156], ["N", 0.9946, 0.331, 0.014], ["Ga", 0.1656, 0.6652, 0.0571], ["Ga", 0.3327, 0.0008, 0.0592], ["Ga", 0.1664, 0.1667, 0.058], ["Ga", 0.3337, 0.4998, 0.0571], ["Ga", 0.5004, 0.8333, 0.0585], ["Ga", 0.5007, 0.3355, 0.0569], ["Ga", 0.6671, 0.6662, 0.0564], ["Ga", 0.833, 0.0008, 0.0578], ["Ga", 0.6674, 0.1682, 0.0583], ["Ga", 0.8349, 0.5009, 0.0564], ["Ga", 0.9988, 0.8329, 0.0582], ["Ga", 0.9993, 0.3334, 0.0572], ["N", 0.0, 0.5, 0.0717], ["N", 0.1667, 0.8333, 0.0717], ["N", 0.0, 0.0, 0.0717], ["N", 0.1667, 0.3333, 0.0717], ["N", 0.3333, 0.6667, 0.0717], ["N", 0.3333, 0.1667, 0.0717], ["N", 0.5, 0.5, 0.0717], ["N", 0.6667, 0.8333, 0.0717], ["N", 0.5, 0.0, 0.0717], ["N", 0.6667, 0.3333, 0.0717], ["N", 0.8333, 0.6667, 0.0717], ["N", 0.8333, 0.1667, 0.0717], ["Ga", 0.0, 0.5, 0.115], ["Ga", 0.1667, 0.8333, 0.115], ["Ga", 0.0, 0.0, 0.115], ["Ga", 0.1667, 0.3333, 0.115], ["Ga", 0.3333, 0.6667, 0.115], ["Ga", 0.3333, 0.1667, 0.115], ["Ga", 0.5, 0.5, 0.115], ["Ga", 0.6667, 0.8333, 0.115], ["Ga", 0.5, 0.0, 0.115], ["Ga", 0.6667, 0.3333, 0.115], ["Ga", 0.8333, 0.6667, 0.115], ["Ga", 0.8333, 0.1667, 0.115], ["N", 0.1667, 0.6667, 0.1292], ["N", 0.3333, 1.0, 0.1292], ["N", 0.1667, 0.1667, 0.1292], ["N", 0.3333, 0.5, 0.1292], ["N", 0.5, 0.8333, 0.1292], ["N", 0.5, 0.3333, 0.1292], ["N", 0.6667, 0.6667, 0.1292], ["N", 0.8333, 1.0, 0.1292], ["N", 0.6667, 0.1667, 0.1292], ["N", 0.8333, 0.5, 0.1292], ["N", 0.0, 0.8333, 0.1292], ["N", 1.0, 0.3333, 0.1292], ["Ga", 0.1667, 0.6667, 0.1725], ["Ga", 0.3333, 1.0, 0.1725], ["Ga", 0.1667, 0.1667, 0.1725], ["Ga", 0.3333, 0.5, 0.1725], ["Ga", 0.5, 0.8333, 0.1725], ["Ga", 0.5, 0.3333, 0.1725], ["Ga", 0.6667, 0.6667, 0.1725], ["Ga", 0.8333, 1.0, 0.1725], ["Ga", 0.6667, 0.1667, 0.1725], ["Ga", 0.8333, 0.5, 0.1725], ["Ga", 0.0, 0.8333, 0.1725], ["Ga", 1.0, 0.3333, 0.1725], ["N", 0.0, 0.5, 0.1867], ["N", 0.1667, 0.8333, 0.1867], ["N", 0.0, 0.0, 0.1867], ["N", 0.1667, 0.3333, 0.1867], ["N", 0.3333, 0.6667, 0.1867], ["N", 0.3333, 0.1667, 0.1867], ["N", 0.5, 0.5, 0.1867], ["N", 0.6667, 0.8333, 0.1867], ["N", 0.5, 0.0, 0.1867], ["N", 0.6667, 0.3333, 0.1867], ["N", 0.8333, 0.6667, 0.1867], ["N", 0.8333, 0.1667, 0.1867], ["Ga", 0.0, 0.5, 0.23], ["Ga", 0.1667, 0.8333, 0.23], ["Ga", 0.0, 0.0, 0.23], ["Ga", 0.1667, 0.3333, 0.23], ["Ga", 0.3333, 0.6667, 0.23], ["Ga", 0.3333, 0.1667, 0.23], ["Ga", 0.5, 0.5, 0.23], ["Ga", 0.6667, 0.8333, 0.23], ["Ga", 0.5, 0.0, 0.23], ["Ga", 0.6667, 0.3333, 0.23], ["Ga", 0.8333, 0.6667, 0.23], ["Ga", 0.8333, 0.1667, 0.23], ["N", 0.1667, 0.6667, 0.2442], ["N", 0.3333, 1.0, 0.2442], ["N", 0.1667, 0.1667, 0.2442], ["N", 0.3333, 0.5, 0.2442], ["N", 0.5, 0.8333, 0.2442], ["N", 0.5, 0.3333, 0.2442], ["N", 0.6667, 0.6667, 0.2442], ["N", 0.8333, 1.0, 0.2442], ["N", 0.6667, 0.1667, 0.2442], ["N", 0.8333, 0.5, 0.2442], ["N", 0.0, 0.8333, 0.2442], ["N", 1.0, 0.3333, 0.2442], ["H", 0.3333, 1.0, 0.2667], ["H", 0.1667, 0.1667, 0.2667], ["H", 0.3333, 0.5, 0.2667], ["H", 0.5, 0.8333, 0.2667], ["H", 0.6667, 0.6667, 0.2667], ["H", 0.6667, 0.1667, 0.2667], ["H", 0.8333, 0.5, 0.2667], ["H", 0.0, 0.8333, 0.2667], ["H", 1.0, 0.3333, 0.2667], ["O", 0.58, 0.9462, 0.6964], ["Lu", 0.6857, 0.6866, 0.6963], ["Si", 0.6495, 0.1355, 0.8879], ["O", 0.1465, 0.355, 0.6632], ["O", 0.1685, 0.5295, 0.7059], ["O", 0.784, 0.5314, 0.824], ["O", 0.938, 0.1323, 0.8467], ["O", 0.1788, 0.188, 0.8671], ["O", 0.8239, 0.6941, 0.7331], ["O", 0.4431, 0.9883, 0.6583], ["O", 0.2737, 0.284, 0.7644], ["Si", 0.219, 0.2941, 0.7969], ["O", 0.3716, 0.7142, 0.9619], ["Si", 0.9629, 0.8284, 0.7454], ["O", 0.7921, 0.8334, 0.9023], ["O", 0.9956, 0.4512, 0.9549], ["O", 0.6823, 0.3223, 0.9579], ["O", 0.3735, 0.721, 0.6634], ["O", 0.119, 0.3635, 0.8003], ["Si", 0.0562, 0.0909, 0.843], ["Lu", 0.5701, 0.5334, 0.8248], ["O", 0.3525, 0.4084, 0.8148], ["O", 0.959, 0.9571, 0.9617], ["O", 0.4941, 0.4994, 0.661], ["Lu", 0.8304, 0.4892, 0.9183], ["Si", 0.3201, 0.1893, 0.8764], ["O", 0.3151, 0.8333, 0.7095], ["Si", 0.7669, 0.3881, 0.8113], ["O", 0.2905, 0.5652, 0.7613], ["Si", 0.808, 0.9811, 0.742], ["O", 0.0169, 0.9304, 0.848], ["O", 0.1315, 0.1369, 0.8104], ["O", 0.9738, 0.241, 0.9148], ["Si", 0.3368, 0.2076, 0.7441], ["O", 0.6003, 0.2689, 0.8105], ["O", 0.6725, 0.3423, 0.6601], ["Lu", 0.0855, 0.6764, 0.6964], ["Si", 0.1737, 0.5783, 0.8928], ["O", 0.2127, 0.4868, 0.9171], ["O", 0.0826, 0.8537, 0.7207], ["O", 0.3768, 0.2732, 0.9066], ["O", 0.9588, 0.4881, 0.6606], ["O", 0.6775, 0.8268, 0.7358], ["O", 0.6931, 0.017, 0.8915], ["Lu", 0.2423, 0.8512, 0.7555], ["O", 0.0963, 0.6324, 0.7459], ["O", 0.4543, 0.5663, 0.8636], ["O", 0.1316, 0.3087, 0.9614], ["O", 0.7602, 0.1309, 0.9587], ["Si", 0.7756, 0.6979, 0.8853], ["O", 0.8952, 0.6896, 0.9558], ["Lu", 0.4762, 0.3206, 0.6872], ["O", 0.8723, 0.4572, 0.7079], ["Si", 0.7325, 0.0035, 0.6813], ["Si", 0.5046, 0.7153, 0.9473], ["O", 0.3333, 0.1661, 0.658], ["O", 0.8406, 0.0697, 0.7097], ["O", 0.1448, 0.777, 0.835], ["Si", 0.1497, 0.5204, 0.7429], ["O", 0.3706, 0.0164, 0.8201], ["O", 0.1711, 0.5105, 0.8601], ["Lu", 0.9737, 0.328, 0.6925], ["Si", 0.7968, 0.4801, 0.6779], ["Si", 0.0169, 0.8546, 0.9491], ["O", 0.0165, 0.8055, 0.7773], ["O", 0.5026, 0.7164, 0.9117], ["O", 0.7922, 0.0671, 0.7682], ["O", 0.4374, 0.2567, 0.8497], ["O", 0.8021, 0.1464, 0.6614], ["O", 0.3044, 0.7785, 0.793], ["O", 0.1638, 0.8795, 0.9643], ["O", 0.2724, 0.2038, 0.7111], ["O", 0.5039, 0.3001, 0.7362], ["O", 0.7062, 0.8606, 0.6637], ["O", 0.6761, 0.4892, 0.7002], ["Lu", 0.8321, 0.011, 0.9268], ["O", 0.6544, 0.8448, 0.9593], ["Lu", 0.3043, 0.5792, 0.82], ["O", 0.1479, 0.8303, 0.662], ["O", 0.7316, 0.7166, 0.8513], ["Lu", 0.3343, 0.5259, 0.6827], ["Lu", 0.7102, 0.4699, 0.747], ["O", 0.8375, 0.6384, 0.6632], ["Si", 0.0721, 0.3714, 0.9373], ["O", 0.0229, 0.3562, 0.7427], ["Lu", 0.16, 0.0156, 0.6839], ["Lu", 0.5697, 0.7905, 0.8662], ["Si", 0.3102, 0.8485, 0.8245], ["Lu", 0.9451, 0.7503, 0.8215], ["O", 0.0055, 0.5031, 0.8977], ["O", 0.617, 0.5445, 0.7774], ["O", 0.2405, 0.7413, 0.898], ["Si", 0.4921, 0.1594, 0.8341], ["O", 0.523, 0.6911, 0.8093], ["O", 0.9111, 0.6764, 0.8843], ["O", 0.8585, 0.3307, 0.8273], ["O", 0.9477, 0.967, 0.7462], ["O", 0.3046, 0.0386, 0.8828], ["Si", 0.6309, 0.158, 0.9506], ["Lu", 0.1289, 0.8338, 0.8805], ["Lu", 0.4429, 0.4895, 0.9071], ["O", 0.4863, 0.0421, 0.9659], ["O", 0.4963, 0.5631, 0.9565], ["Lu", 0.3243, 0.0549, 0.9336], ["O", 0.0854, 0.923, 0.9179], ["O", 0.0005, 0.0131, 0.6618], ["Si", 0.4228, 0.8733, 0.6821], ["O", 0.7699, 0.2973, 0.8901], ["O", 0.8144, 0.3967, 0.7768], ["O", 0.3326, 0.1942, 0.9624], ["O", 0.3975, 0.8019, 0.8457], ["O", 0.484, 0.5719, 0.7157], ["Lu", 0.9604, 0.3166, 0.8676], ["O", 0.6659, 0.5483, 0.9019], ["Lu", 0.5172, 0.6523, 0.7616], ["O", 0.556, 0.1235, 0.9174], ["O", 0.3031, 0.0595, 0.7563], ["O", 0.57, 0.109, 0.8569], ["Lu", 0.9137, 0.268, 0.7838]]}, "structure_after_r2scan": {"lattice_angstrom": [[9.567, 5.524, 0.0], [-9.567, 5.524, 0.0], [0.0, 0.0, 45.171]], "sites_fractional": [["Ga", 0.9972, 0.496, 0.6199], ["Ga", 0.1654, 0.8315, 0.6221], ["Ga", 0.0011, 0.9996, 0.6225], ["Ga", 0.1625, 0.3287, 0.6226], ["Ga", 0.3402, 0.6739, 0.6205], ["Ga", 0.3322, 0.1639, 0.6188], ["Ga", 0.5014, 0.4963, 0.62], ["Ga", 0.6741, 0.8337, 0.6209], ["Ga", 0.4932, 0.9987, 0.6197], ["Ga", 0.6662, 0.3299, 0.6186], ["Ga", 0.8385, 0.6626, 0.6218], ["Ga", 0.8285, 0.161, 0.6199], ["N", 0.1684, 0.6644, 0.6078], ["N", 0.3276, 0.9951, 0.6051], ["N", 0.1657, 0.1676, 0.6066], ["N", 0.3327, 0.501, 0.6083], ["N", 0.5073, 0.836, 0.6069], ["N", 0.5008, 0.3315, 0.6055], ["N", 0.6707, 0.6657, 0.6079], ["N", 0.8354, 0.9993, 0.6064], ["N", 0.6632, 0.1618, 0.6063], ["N", 0.8329, 0.4975, 0.6054], ["N", 0.9988, 0.8308, 0.6072], ["N", 0.9963, 0.3285, 0.6071], ["Ga", 0.1669, 0.6671, 0.5641], ["Ga", 0.3319, 0.9991, 0.563], ["Ga", 0.1659, 0.1668, 0.5639], ["Ga", 0.3325, 0.4997, 0.5643], ["Ga", 0.5015, 0.8341, 0.5636], ["Ga", 0.4999, 0.333, 0.563], ["Ga", 0.668, 0.6669, 0.5641], ["Ga", 0.8343, 1.0, 0.5636], ["Ga", 0.6662, 0.1659, 0.5633], ["Ga", 0.8333, 0.5004, 0.563], ["Ga", 1.0, 0.8334, 0.5643], ["Ga", 0.9998, 0.3326, 0.5639], ["N", 0.0, 0.5, 0.5495], ["N", 0.1667, 0.8333, 0.5495], ["N", 0.0, 0.0, 0.5495], ["N", 0.1667, 0.3333, 0.5495], ["N", 0.3333, 0.6667, 0.5495], ["N", 0.3333, 0.1667, 0.5495], ["N", 0.5, 0.5, 0.5495], ["N", 0.6667, 0.8333, 0.5495], ["N", 0.5, 0.0, 0.5495], ["N", 0.6667, 0.3333, 0.5495], ["N", 0.8333, 0.6667, 0.5495], ["N", 0.8333, 0.1667, 0.5495], ["Ga", 0.0, 0.5, 0.5061], ["Ga", 0.1667, 0.8333, 0.5061], ["Ga", 0.0, 0.0, 0.5061], ["Ga", 0.1667, 0.3333, 0.5061], ["Ga", 0.3333, 0.6667, 0.5061], ["Ga", 0.3333, 0.1667, 0.5061], ["Ga", 0.5, 0.5, 0.5061], ["Ga", 0.6667, 0.8333, 0.5061], ["Ga", 0.5, 0.0, 0.5061], ["Ga", 0.6667, 0.3333, 0.5061], ["Ga", 0.8333, 0.6667, 0.5061], ["Ga", 0.8333, 0.1667, 0.5061], ["N", 0.1667, 0.6667, 0.492], ["N", 0.3333, 1.0, 0.492], ["N", 0.1667, 0.1667, 0.492], ["N", 0.3333, 0.5, 0.492], ["N", 0.5, 0.8333, 0.492], ["N", 0.5, 0.3333, 0.492], ["N", 0.6667, 0.6667, 0.492], ["N", 0.8333, 1.0, 0.492], ["N", 0.6667, 0.1667, 0.492], ["N", 0.8333, 0.5, 0.492], ["N", 0.0, 0.8333, 0.492], ["N", 1.0, 0.3333, 0.492], ["Ga", 0.1667, 0.6667, 0.4487], ["Ga", 0.3333, 1.0, 0.4487], ["Ga", 0.1667, 0.1667, 0.4487], ["Ga", 0.3333, 0.5, 0.4487], ["Ga", 0.5, 0.8333, 0.4487], ["Ga", 0.5, 0.3333, 0.4487], ["Ga", 0.6667, 0.6667, 0.4487], ["Ga", 0.8333, 1.0, 0.4487], ["Ga", 0.6667, 0.1667, 0.4487], ["Ga", 0.8333, 0.5, 0.4487], ["Ga", 0.0, 0.8333, 0.4487], ["Ga", 1.0, 0.3333, 0.4487], ["N", 0.0, 0.5, 0.4345], ["N", 0.1667, 0.8333, 0.4345], ["N", 0.0, 0.0, 0.4345], ["N", 0.1667, 0.3333, 0.4345], ["N", 0.3333, 0.6667, 0.4345], ["N", 0.3333, 0.1667, 0.4345], ["N", 0.5, 0.5, 0.4345], ["N", 0.6667, 0.8333, 0.4345], ["N", 0.5, 0.0, 0.4345], ["N", 0.6667, 0.3333, 0.4345], ["N", 0.8333, 0.6667, 0.4345], ["N", 0.8333, 0.1667, 0.4345], ["Ga", 0.0, 0.5, 0.3912], ["Ga", 0.1667, 0.8333, 0.3912], ["Ga", 0.0, 0.0, 0.3912], ["Ga", 0.1667, 0.3333, 0.3912], ["Ga", 0.3333, 0.6667, 0.3912], ["Ga", 0.3333, 0.1667, 0.3912], ["Ga", 0.5, 0.5, 0.3912], ["Ga", 0.6667, 0.8333, 0.3912], ["Ga", 0.5, 0.0, 0.3912], ["Ga", 0.6667, 0.3333, 0.3912], ["Ga", 0.8333, 0.6667, 0.3912], ["Ga", 0.8333, 0.1667, 0.3912], ["N", 0.1667, 0.6667, 0.377], ["N", 0.3333, 1.0, 0.377], ["N", 0.1667, 0.1667, 0.377], ["N", 0.3333, 0.5, 0.377], ["N", 0.5, 0.8333, 0.377], ["N", 0.5, 0.3333, 0.377], ["N", 0.6667, 0.6667, 0.377], ["N", 0.8333, 1.0, 0.377], ["N", 0.6667, 0.1667, 0.377], ["N", 0.8333, 0.5, 0.377], ["N", 0.0, 0.8333, 0.377], ["N", 1.0, 0.3333, 0.377], ["H", 0.3333, 1.0, 0.3544], ["H", 0.1667, 0.1667, 0.3544], ["H", 0.3333, 0.5, 0.3544], ["H", 0.5, 0.8333, 0.3544], ["H", 0.6667, 0.6667, 0.3544], ["H", 0.6667, 0.1667, 0.3544], ["H", 0.8333, 0.5, 0.3544], ["H", 0.0, 0.8333, 0.3544], ["H", 1.0, 0.3333, 0.3544], ["Ga", 0.0018, 0.4928, 0.9961], ["Ga", 0.169, 0.837, 0.0037], ["Ga", 0.0003, 0.0015, 0.0022], ["Ga", 0.165, 0.3302, 0.0013], ["Ga", 0.3358, 0.6711, 0.0006], ["Ga", 0.3335, 0.1702, 0.0008], ["Ga", 0.4984, 0.5056, 0.997], ["Ga", 0.6692, 0.8383, 0.0005], ["Ga", 0.4955, 0.0002, 0.0052], ["Ga", 0.6673, 0.3368, 1.0], ["Ga", 0.8407, 0.67, 0.9981], ["Ga", 0.828, 0.1662, 0.0004], ["N", 0.1639, 0.6634, 0.0128], ["N", 0.3318, 0.0034, 0.0172], ["N", 0.165, 0.1658, 0.0156], ["N", 0.3328, 0.5009, 0.0138], ["N", 0.5033, 0.8365, 0.016], ["N", 0.5048, 0.3432, 0.0132], ["N", 0.6713, 0.669, 0.0122], ["N", 0.8333, 0.0037, 0.0143], ["N", 0.6667, 0.1714, 0.0156], ["N", 0.8387, 0.502, 0.0117], ["N", 0.9983, 0.8331, 0.0158], ["N", 0.9955, 0.3305, 0.0143], ["Ga", 0.1657, 0.6649, 0.0569], ["Ga", 0.3328, 0.001, 0.0591], ["Ga", 0.1666, 0.1665, 0.058], ["Ga", 0.3338, 0.4999, 0.057], ["Ga", 0.5005, 0.8333, 0.0584], ["Ga", 0.501, 0.3355, 0.0568], ["Ga", 0.6674, 0.6662, 0.0563], ["Ga", 0.8332, 0.0008, 0.0576], ["Ga", 0.6675, 0.1682, 0.0582], ["Ga", 0.8349, 0.5007, 0.0562], ["Ga", 0.9989, 0.8328, 0.0582], ["Ga", 0.9992, 0.3332, 0.0572], ["N", 0.0, 0.5, 0.0717], ["N", 0.1667, 0.8333, 0.0717], ["N", 0.0, 0.0, 0.0717], ["N", 0.1667, 0.3333, 0.0717], ["N", 0.3333, 0.6667, 0.0717], ["N", 0.3333, 0.1667, 0.0717], ["N", 0.5, 0.5, 0.0717], ["N", 0.6667, 0.8333, 0.0717], ["N", 0.5, 0.0, 0.0717], ["N", 0.6667, 0.3333, 0.0717], ["N", 0.8333, 0.6667, 0.0717], ["N", 0.8333, 0.1667, 0.0717], ["Ga", 0.0, 0.5, 0.115], ["Ga", 0.1667, 0.8333, 0.115], ["Ga", 0.0, 0.0, 0.115], ["Ga", 0.1667, 0.3333, 0.115], ["Ga", 0.3333, 0.6667, 0.115], ["Ga", 0.3333, 0.1667, 0.115], ["Ga", 0.5, 0.5, 0.115], ["Ga", 0.6667, 0.8333, 0.115], ["Ga", 0.5, 0.0, 0.115], ["Ga", 0.6667, 0.3333, 0.115], ["Ga", 0.8333, 0.6667, 0.115], ["Ga", 0.8333, 0.1667, 0.115], ["N", 0.1667, 0.6667, 0.1292], ["N", 0.3333, 1.0, 0.1292], ["N", 0.1667, 0.1667, 0.1292], ["N", 0.3333, 0.5, 0.1292], ["N", 0.5, 0.8333, 0.1292], ["N", 0.5, 0.3333, 0.1292], ["N", 0.6667, 0.6667, 0.1292], ["N", 0.8333, 1.0, 0.1292], ["N", 0.6667, 0.1667, 0.1292], ["N", 0.8333, 0.5, 0.1292], ["N", 0.0, 0.8333, 0.1292], ["N", 1.0, 0.3333, 0.1292], ["Ga", 0.1667, 0.6667, 0.1725], ["Ga", 0.3333, 1.0, 0.1725], ["Ga", 0.1667, 0.1667, 0.1725], ["Ga", 0.3333, 0.5, 0.1725], ["Ga", 0.5, 0.8333, 0.1725], ["Ga", 0.5, 0.3333, 0.1725], ["Ga", 0.6667, 0.6667, 0.1725], ["Ga", 0.8333, 1.0, 0.1725], ["Ga", 0.6667, 0.1667, 0.1725], ["Ga", 0.8333, 0.5, 0.1725], ["Ga", 0.0, 0.8333, 0.1725], ["Ga", 1.0, 0.3333, 0.1725], ["N", 0.0, 0.5, 0.1867], ["N", 0.1667, 0.8333, 0.1867], ["N", 0.0, 0.0, 0.1867], ["N", 0.1667, 0.3333, 0.1867], ["N", 0.3333, 0.6667, 0.1867], ["N", 0.3333, 0.1667, 0.1867], ["N", 0.5, 0.5, 0.1867], ["N", 0.6667, 0.8333, 0.1867], ["N", 0.5, 0.0, 0.1867], ["N", 0.6667, 0.3333, 0.1867], ["N", 0.8333, 0.6667, 0.1867], ["N", 0.8333, 0.1667, 0.1867], ["Ga", 0.0, 0.5, 0.23], ["Ga", 0.1667, 0.8333, 0.23], ["Ga", 0.0, 0.0, 0.23], ["Ga", 0.1667, 0.3333, 0.23], ["Ga", 0.3333, 0.6667, 0.23], ["Ga", 0.3333, 0.1667, 0.23], ["Ga", 0.5, 0.5, 0.23], ["Ga", 0.6667, 0.8333, 0.23], ["Ga", 0.5, 0.0, 0.23], ["Ga", 0.6667, 0.3333, 0.23], ["Ga", 0.8333, 0.6667, 0.23], ["Ga", 0.8333, 0.1667, 0.23], ["N", 0.1667, 0.6667, 0.2442], ["N", 0.3333, 1.0, 0.2442], ["N", 0.1667, 0.1667, 0.2442], ["N", 0.3333, 0.5, 0.2442], ["N", 0.5, 0.8333, 0.2442], ["N", 0.5, 0.3333, 0.2442], ["N", 0.6667, 0.6667, 0.2442], ["N", 0.8333, 1.0, 0.2442], ["N", 0.6667, 0.1667, 0.2442], ["N", 0.8333, 0.5, 0.2442], ["N", 0.0, 0.8333, 0.2442], ["N", 1.0, 0.3333, 0.2442], ["H", 0.3333, 1.0, 0.2667], ["H", 0.1667, 0.1667, 0.2667], ["H", 0.3333, 0.5, 0.2667], ["H", 0.5, 0.8333, 0.2667], ["H", 0.6667, 0.6667, 0.2667], ["H", 0.6667, 0.1667, 0.2667], ["H", 0.8333, 0.5, 0.2667], ["H", 0.0, 0.8333, 0.2667], ["H", 1.0, 0.3333, 0.2667], ["O", 0.5863, 0.9351, 0.6961], ["Lu", 0.695, 0.6729, 0.6955], ["Si", 0.6562, 0.1267, 0.8881], ["O", 0.1528, 0.3459, 0.6631], ["O", 0.1701, 0.5184, 0.7046], ["O", 0.7935, 0.5103, 0.8243], ["O", 0.948, 0.1164, 0.8483], ["O", 0.1931, 0.1769, 0.8664], ["O", 0.8414, 0.6811, 0.7311], ["O", 0.4451, 0.9773, 0.6586], ["O", 0.2964, 0.2731, 0.7662], ["Si", 0.2342, 0.2813, 0.7978], ["O", 0.3744, 0.711, 0.9617], ["Si", 0.9747, 0.8156, 0.7453], ["O", 0.7909, 0.8227, 0.9011], ["O", 0.9967, 0.445, 0.955], ["O", 0.6854, 0.3174, 0.9579], ["O", 0.3812, 0.7114, 0.6631], ["O", 0.1378, 0.3555, 0.8], ["Si", 0.0672, 0.077, 0.8433], ["Lu", 0.5842, 0.5195, 0.8242], ["O", 0.3642, 0.3897, 0.8174], ["O", 0.9626, 0.9538, 0.9619], ["O", 0.5003, 0.4913, 0.6604], ["Lu", 0.8373, 0.4788, 0.9184], ["Si", 0.3352, 0.1804, 0.8757], ["O", 0.3219, 0.818, 0.7095], ["Si", 0.7769, 0.3679, 0.811], ["O", 0.3029, 0.5535, 0.7578], ["Si", 0.8174, 0.966, 0.7414], ["O", 0.0297, 0.9169, 0.8483], ["O", 0.1378, 0.1227, 0.8102], ["O", 0.979, 0.2323, 0.9156], ["Si", 0.3544, 0.1901, 0.7461], ["O", 0.6116, 0.2454, 0.8095], ["O", 0.6742, 0.3301, 0.6595], ["Lu", 0.0879, 0.6646, 0.6969], ["Si", 0.1801, 0.5689, 0.8935], ["O", 0.2189, 0.4798, 0.9185], ["O", 0.1012, 0.8466, 0.7221], ["O", 0.3916, 0.2674, 0.9056], ["O", 0.9595, 0.4772, 0.6602], ["O", 0.6873, 0.8108, 0.735], ["O", 0.7008, 0.0097, 0.8928], ["Lu", 0.2557, 0.8356, 0.7561], ["O", 0.1015, 0.617, 0.7462], ["O", 0.468, 0.5606, 0.8636], ["O", 0.1312, 0.3019, 0.9624], ["O", 0.7635, 0.1261, 0.9589], ["Si", 0.7834, 0.6869, 0.8859], ["O", 0.8996, 0.6879, 0.9565], ["Lu", 0.4815, 0.3123, 0.6885], ["O", 0.8755, 0.4385, 0.7075], ["Si", 0.7386, 0.9923, 0.6811], ["Si", 0.5067, 0.7104, 0.9471], ["O", 0.3368, 0.1607, 0.6584], ["O", 0.846, 0.0563, 0.7096], ["O", 0.1515, 0.7592, 0.8363], ["Si", 0.1574, 0.5075, 0.7418], ["O", 0.3773, 0.996, 0.8206], ["O", 0.1799, 0.497, 0.8616], ["Lu", 0.9778, 0.3133, 0.6927], ["Si", 0.802, 0.4655, 0.6772], ["Si", 0.0211, 0.8517, 0.9492], ["O", 0.0201, 0.79, 0.7777], ["O", 0.5049, 0.7092, 0.9117], ["O", 0.805, 0.0512, 0.7682], ["O", 0.4519, 0.2413, 0.8491], ["O", 0.807, 0.1364, 0.6615], ["O", 0.3073, 0.7542, 0.7942], ["O", 0.1681, 0.8782, 0.9645], ["O", 0.2838, 0.1805, 0.7137], ["O", 0.5194, 0.2832, 0.7369], ["O", 0.7122, 0.8507, 0.6631], ["O", 0.684, 0.4754, 0.7], ["Lu", 0.8368, 0.0031, 0.9271], ["O", 0.6571, 0.8407, 0.9591], ["Lu", 0.3192, 0.5638, 0.8228], ["O", 0.1507, 0.8187, 0.6623], ["O", 0.747, 0.701, 0.8511], ["Lu", 0.3415, 0.5169, 0.6833], ["Lu", 0.7256, 0.4553, 0.7465], ["O", 0.8384, 0.6257, 0.6628], ["Si", 0.0749, 0.3649, 0.9376], ["O", 0.0342, 0.3413, 0.742], ["Lu", 0.1669, 0.0053, 0.6843], ["Lu", 0.5857, 0.7844, 0.8671], ["Si", 0.316, 0.8281, 0.8254], ["Lu", 0.9522, 0.733, 0.8217], ["O", 0.012, 0.4894, 0.8982], ["O", 0.6329, 0.5305, 0.777], ["O", 0.2434, 0.7311, 0.8985], ["Si", 0.5018, 0.1402, 0.8335], ["O", 0.5327, 0.6724, 0.8081], ["O", 0.9199, 0.6675, 0.8873], ["O", 0.8701, 0.3123, 0.8271], ["O", 0.9579, 0.9531, 0.7444], ["O", 0.3153, 0.0291, 0.8837], ["Si", 0.6346, 0.1531, 0.9506], ["Lu", 0.1359, 0.8276, 0.8809], ["Lu", 0.4498, 0.4819, 0.9073], ["O", 0.4888, 0.0396, 0.9659], ["O", 0.4995, 0.5595, 0.9568], ["Lu", 0.3291, 0.0538, 0.9338], ["O", 0.0882, 0.9197, 0.9179], ["O", 0.0059, 0.0026, 0.6622], ["Si", 0.429, 0.8622, 0.6821], ["O", 0.7762, 0.2884, 0.8896], ["O", 0.8269, 0.3793, 0.7766], ["O", 0.3364, 0.1953, 0.9622], ["O", 0.4078, 0.7863, 0.8465], ["O", 0.4936, 0.5494, 0.715], ["Lu", 0.969, 0.3036, 0.8678], ["O", 0.6721, 0.5397, 0.9028], ["Lu", 0.5266, 0.6332, 0.7609], ["O", 0.5627, 0.1174, 0.9173], ["O", 0.3224, 0.0451, 0.7598], ["O", 0.5789, 0.0918, 0.8569], ["Lu", 0.9302, 0.2534, 0.7836]]}, "definitions": "The barrier for holes is the channel's valence edge less the insulator's, and that for electrons is the insulator's conduction edge less the channel's. By our own rule, the glass's valence edge passes over one filled level for every 20 anions, which in oxides usually puts it 0.2 to 0.7 eV under the highest, and with nitrogen can put it further. Its conduction edge passes over up to as many empty levels that are spread over fewer than ten atoms.", "run_times": ["r²SCAN and HSE06 on the channel's crystal (4 atoms): 11 s on 16 vCPUs (Intel Xeon).", "melt, quench and vibrations of the glass with PET-MAD, 6 runs (110 atoms): 1,744 to 3,877 s each on 4 vCPUs (AMD EPYC).", "r²SCAN relaxation of the glass in the DFT code, 6 runs (110 atoms): 116 to 485 s each on 16 vCPUs (AMD EPYC, Intel Xeon).", "levels of the glass in the DFT code, once with HSE06 and twice with dielectric-dependent PBE0, 6 runs (110 atoms): 393 to 853 s each on 16 vCPUs (AMD EPYC, Intel Xeon).", "melt and quench of the insulator on the channel with PET-MAD, 10 runs (287 atoms): 1,226 to 1,706 s each on 16 vCPUs (AMD EPYC).", "r²SCAN relaxation of the stack in the DFT code, 10 runs (377 atoms): 458 to 959 s each on 16 vCPUs (Intel Xeon)."]}